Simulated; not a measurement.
{"formula": "TlTbSe2", "space_group": "R-3m", "property": "dielectric response", "method": {"name": "r²SCAN perturbation theory for the field, and r²SCAN+rVV10 finite displacements for the vibrations, at 0 K", "program": "our DFT code", "known_error": "In our tests against measurements, in r²SCAN, electronic permittivities of main-group and closed-shell compounds were typically 4% too high (65 crystals), and static ones from 20 to 40 were 16% off (20, mostly measured at room temperature), but no tested crystal had 4f in the core without being an oxide."}, "notes": ["In our tests on crystals that have gaps under 1.5 eV and no Pb or Bi, the electronic permittivity was up to 40% off.", "The indices and the reflectance, at normal incidence, hold well below the gap and above the vibrations, and the polarisability is by Clausius and Mossotti's relation. A single permittivity is a mean over directions, and the single index and the reflectance follow from the mean electronic permittivity. The principal indices are listed lowest first, and the birefringence is their spread.", "Tensors have x along a and y in the plane of a and b, and a Born tensor is that of the atom at its site's listed position, with a row for each direction of the field.", "The listed frequencies are harmonic, at Γ and transverse, with each degenerate set given once. Stability away from Γ wasn't calculated.", "The values leave out spin–orbit coupling.", "The remaining notes are on the crystal's structure and ground state.", "Tb is calculated as trivalent, with its 4f electrons held in the core, so their moment and levels are left out. Its PAW file is pslibrary's, regenerated with an added f projector that was set by agreement with VASP.", "The gap in r²SCAN+rVV10 is typically 20 to 30% too narrow, by our tests.", "The ground state's values with spin–orbit coupling are our DFT code's without it, plus the changes that VASP finds in r²SCAN, since our DFT code can't add it with our PAW files that hold 4f electrons in the core."], "structure": {"cell": {"a": 4.147, "c": 23.076}, "sites": [["Tl", "3a", 0, 0, 0], ["Tb", "3b", 0, 0, 0.5], ["Se", "6c", 0, 0, 0.2356]], "relaxed_in": "r²SCAN+rVV10", "starting_structure": "a calculated one from the Materials Project"}, "values": {"static_permittivity": 21.0, "electronic_permittivity": 7.48, "ionic_permittivity": 13.5, "refractive_index": 2.73, "principal_refractive_indices": [2.696, 2.696, 2.81], "birefringence": 0.114, "reflectance_below_the_gap": 0.216, "electronic_polarisability_Å3_per_formula_unit": 18.7, "static_permittivity_tensor": [[19.0, 0, 0], [0, 19.0, 0], [0, 0, 24.8]], "electronic_permittivity_tensor": [[7.27, 0, 0], [0, 7.27, 0], [0, 0, 7.9]], "born_charges_e": [{"site": "Tl", "mean": 2.2, "tensor": [[1.69, 0, 0], [0, 1.69, 0], [0, 0, 3.2]]}, {"site": "Tb", "mean": 3.77, "tensor": [[4.27, 0, 0], [0, 4.27, 0], [0, 0, 2.79]]}, {"site": "Se", "mean": -2.98, "tensor": [[-2.98, 0, 0], [0, -2.98, 0], [0, 0, -2.99]]}], "infrared_active_frequencies_cm-1": [44, 67, 126, 165], "permittivity_that_each_adds": [1.64, 4.7, 6.21, 0.95], "other_optical_frequencies_cm-1": [132, 166], "highest_polar_longitudinal_frequency_cm-1": 199}, "ground_state": {"method": "r²SCAN+rVV10", "program": "our DFT code", "energy_above_hull_meV_per_atom": 0, "magnetic_order_without_4f_moments": "none"}, "notes_on_the_results": {"notes": ["Of the 13.5 that the ions add to the mean permittivity, 6.21 comes from the vibration at 126 cm⁻¹ (kinetic energy 55% Se and 45% Tb), 4.70 from that at 67 cm⁻¹ (58% Tl and 33% Se) and 1.64 from that at 44 cm⁻¹ (60% Tl, 25% Tb and 15% Se). The polar vibrations' mean frequency, weighted by what each adds and taken over inverse squares, is 76 cm⁻¹.", "The lowest optical vibration's kinetic energy is 60% Tl, 25% Tb and 15% Se, and the highest one's 100% Se.", "The structure's symmetry forbids piezoelectricity."]}, "run_times": {"this_property": ["Our DFT code, r²SCAN+rVV10 finite-difference Γ-point phonons with their ground state (4 atoms, 196 k-points): 56 s on 16 vCPUs (AMD EPYC).", "Our DFT code, r²SCAN DFPT permittivity and Born charges with their ground state (4 atoms, 196 k-points, 256-point k-mesh for the field's response in a reduced basis, 2,376-point k-mesh for the sum of the electric susceptibility): 4.0 min on 4 vCPUs (AMD EPYC).", "Together these used 31 vCPU-minutes."]}}